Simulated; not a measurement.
{"formula": "Hf2RuAu3", "space_group": "P4mm", "property": "orbital make-up of the electronic states", "method": {"name": "r²SCAN, with Löwdin's projections of the states", "program": "our DFT code", "known_error": "In our tests on 61 crystals, our DFT code and VASP agreed within 0.05 eV on a centre and 1 point on a share nine times in ten, but another choice of orbitals often changes a share by 10 to 60% of itself, and typically moves a centre by 0.1 eV, or by 0.3 for an early metal's d and 0.7 for a metal's p."}, "notes": ["Our DFT code projects the states on free atoms' orbitals, made orthogonal by Löwdin's method, and our own script averages over energy, so counts and shares are approximate.", "A shell's centre is the mean energy of the middle 80% of its filled states, over all its element's atoms, and its marks are the means around their 10% and 90% points. Its count includes its share of the bonds, so a formally empty shell has one too.", "Energies are from the Fermi level, and states are counted down to −12 eV, or −17 for Hf 5d. A shell may have gaps between its marks, so its centre is a mean and needn't be a level. Weight in a distant band can pull a mark far out, and the centre too.", "Densities of states are of both spins, and are converged to about 5%, except beside narrow peaks and in dips. Those at the Fermi level are averaged over about 0.1 eV, so beside a steep edge they take in its tail.", "The rest of the states lies in shells that aren't named, such as most elements' outer s, or in no orbital, as between the atoms. Most metals' empty p shells aren't projected on, so their neighbours' counts and shares take in part of that weight.", "These states are calculated without spin–orbit coupling, which would split Au 5d and Hf 5d."], "structure": {"cell": {"a": 3.492, "c": 8.739}, "sites": [["Hf", "1a", 0, 0, 0], ["Hf", "1b", 0.5, 0.5, 0.4775], ["Ru", "1a", 0, 0, 0.3264], ["Au", "1a", 0, 0, 0.6557], ["Au", "1b", 0.5, 0.5, 0.1538], ["Au", "1b", 0.5, 0.5, 0.828]], "relaxed_in": "r²SCAN", "starting_structure": "a calculated one from the Open Quantum Materials Database"}, "values": {"filled_shells": {"Hf 5d": {"electrons_per_atom": 3.0, "centre_eV": -2.91, "lower_mark_eV": -6.5, "upper_mark_eV": -0.6}, "Ru 4d": {"electrons_per_atom": 7.5, "centre_eV": -1.82, "lower_mark_eV": -4.4, "upper_mark_eV": -0.7}, "Au 5d": {"electrons_per_atom": 9.5, "centre_eV": -5.26, "lower_mark_eV": -6.6, "upper_mark_eV": -3.4}}, "states_at_the_fermi_level_per_eV_per_atom": 0.2, "mean_states_per_eV_per_atom_in_ranges_from_the_fermi_level": {"−1.5 to 0 eV": 0.76, "−0.3 to 0 eV": 0.22, "0 to 0.3 eV": 0.21, "0 to 1.5 eV": 0.39}, "shares_at_the_fermi_level_percent": {"Hf 5d": 44, "Ru 4d": 17, "Au 5d": 6, "the rest": 33}, "states_at_the_fermi_level_per_eV_per_atom_of_its_element": {"Hf 5d": 0.27, "Ru 4d": 0.2, "Au 5d": 0.025}}, "ground_state": {"method": "r²SCAN", "program": "our DFT code", "energy_above_hull_meV_per_atom": 56, "magnetic_order": "none"}, "notes_on_the_results": {"notes": ["Within 1.5 eV of the Fermi level the density of states, per eV and atom and averaged over about 0.1 eV, is highest (1.26) at −1.00 eV. It stays above half of that from −2.38 to −0.38 eV, which reaches beyond those 1.5 eV. Within 1.5 eV of the Fermi level it is lowest (0.20) at the Fermi level."]}, "run_times": {"this_property": ["Our DFT code, r²SCAN single point with density of states (6 atoms, 400 k-points, 2,888-point k-mesh for the density of states): 65 s on 4 vCPUs (AMD EPYC)."]}}